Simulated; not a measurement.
{"material": "amorphous Ta₀.₆Ge₀.₄O₂.₃ on GaN", "family": "amorphous insulators on GaN and silicon carbide", "design": {"channel": "GaN", "host": "Ta", "guest": "Ge", "share": 0.4, "nitrogen": 0}, "what": "one periodic stack of amorphous Ta₀.₆Ge₀.₄O₂.₃ and GaN(0001), with two interfaces", "formula": "Ga120Ta20Ge13H18N120O85", "method": "Quenched from the melt with the learned potential PET-MAD, and partly relaxed in r²SCAN with the channel's inner planes held. The barriers use this stack's line-up, HSE06 edges for the channel, and dielectric-dependent PBE0 edges for the vibrating glass. The channel is two mirrored halves, whose backs are capped with hydrogen and face each other across a gap.", "check_against_measurements": {"summary": "Barriers for holes were compared with 18 photoemission values from three groups, mostly of simple oxides on GaN. A change of insulator within one group's values was 0.63 eV off, against 1.03 eV for predicting no change, but among the metal oxides alone it was hardly better than predicting no change. Barriers for electrons failed the same check (1.6 eV off, no better than no change), and oxynitrides, the interface's own dipole and the other properties are unchecked.", "properties": {"barrier for holes": {"bar": "missed, with an error in a change of 0.63 eV, where 0.5 was allowed and predicting no change gives 1.03", "least_change_taken_as_resolved": "0.65 eV"}}, "failed": {"barrier for electrons": "an error in a change of 1.63 eV, against a bar of 0.50 and 1.60 for predicting no change"}}, "known_limit": "Against 12 measured cases on GaN and SiC, ten of this method's conduction edges were within about 0.8 eV, as often high as low. MgO's was about 3 eV too low, and that of an oxide of Al and Ti 1.5 eV too high. So a change in the barrier for electrons between insulators was no better than predicting none.", "caveats": ["By our own rule, a cell is partly crystallised if its cations' strongest Bragg peak is over half a perfect crystal's. Glassy ones have 0.15 to 0.4 of it, and some lie between.", "The hybrid's gaps of these glasses can miss those of real films by about 2 eV either way. Silica's is 9.9 eV against a measured 8.9 (Afanas'ev and Stesmans, 2000), and MgO's barriers on GaN are 2.3 eV for holes and 0.1 for electrons, against a measured 1.2 and 2.8 (Supardan and colleagues, 2019)."], "against_photoemission": "This very pair wasn't compared. In the check's Ta₂O₅ on GaN, the insulator's conduction edge over the channel's valence edge is 0.78 eV above one group's measured value, and the barrier for holes is 0.44 eV above one group's measured value. This design may miss by another amount.", "quench_ps": 14.1, "partly_crystallised": false, "strongest_bragg_peak_of_the_cations": 0.225, "barriers_ev": {"electrons": 1.484, "holes": 1.62}, "r2scan_gap_at_one_k_point_ev": 2.243, "largest_force_left_ev_angstrom": 0.117, "structure_from_learned_potential": {"lattice_angstrom": [[9.567, 5.524, 0.0], [-9.567, 5.524, 0.0], [0.0, 0.0, 47.095]], "sites_fractional": [["Ga", 0.9973, 0.4914, 0.598], ["Ga", 0.1688, 0.8343, 0.5898], ["Ga", 0.0042, 0.0063, 0.5964], ["Ga", 0.1694, 0.3348, 0.5916], ["Ga", 0.3398, 0.6658, 0.5953], ["Ga", 0.3349, 0.1752, 0.5978], ["Ga", 0.5018, 0.5018, 0.5948], ["Ga", 0.6764, 0.8353, 0.5979], ["Ga", 0.5048, 0.0013, 0.5984], ["Ga", 0.6632, 0.332, 0.5959], ["Ga", 0.8335, 0.6646, 0.5963], ["Ga", 0.8299, 0.163, 0.5952], ["N", 0.1671, 0.6642, 0.5838], ["N", 0.3361, 0.0039, 0.5839], ["N", 0.169, 0.1649, 0.581], ["N", 0.3377, 0.5029, 0.5799], ["N", 0.5071, 0.8367, 0.5836], ["N", 0.4994, 0.3341, 0.5813], ["N", 0.67, 0.6686, 0.5818], ["N", 0.8371, 0.9998, 0.5815], ["N", 0.6652, 0.1668, 0.582], ["N", 0.8347, 0.4977, 0.583], ["N", 0.0018, 0.8356, 0.583], ["N", 0.9973, 0.3291, 0.5813], ["Ga", 0.1664, 0.6641, 0.5407], ["Ga", 0.3361, 0.0032, 0.541], ["Ga", 0.1671, 0.1656, 0.5403], ["Ga", 0.3349, 0.5006, 0.5396], ["Ga", 0.5024, 0.8347, 0.5417], ["Ga", 0.4998, 0.3335, 0.5407], ["Ga", 0.6668, 0.6673, 0.5409], ["Ga", 0.8335, 0.9997, 0.5408], ["Ga", 0.6665, 0.1668, 0.541], ["Ga", 0.8332, 0.4991, 0.5414], ["Ga", 0.9984, 0.8339, 0.5405], ["Ga", 0.9986, 0.3322, 0.5404], ["N", 0.0, 0.5, 0.527], ["N", 0.1667, 0.8333, 0.527], ["N", 0.0, 0.0, 0.527], ["N", 0.1667, 0.3333, 0.527], ["N", 0.3333, 0.6667, 0.527], ["N", 0.3333, 0.1667, 0.527], ["N", 0.5, 0.5, 0.527], ["N", 0.6667, 0.8333, 0.527], ["N", 0.5, 0.0, 0.527], ["N", 0.6667, 0.3333, 0.527], ["N", 0.8333, 0.6667, 0.527], ["N", 0.8333, 0.1667, 0.527], ["Ga", 0.0, 0.5, 0.4855], ["Ga", 0.1667, 0.8333, 0.4855], ["Ga", 0.0, 0.0, 0.4855], ["Ga", 0.1667, 0.3333, 0.4855], ["Ga", 0.3333, 0.6667, 0.4855], ["Ga", 0.3333, 0.1667, 0.4855], ["Ga", 0.5, 0.5, 0.4855], ["Ga", 0.6667, 0.8333, 0.4855], ["Ga", 0.5, 0.0, 0.4855], ["Ga", 0.6667, 0.3333, 0.4855], ["Ga", 0.8333, 0.6667, 0.4855], ["Ga", 0.8333, 0.1667, 0.4855], ["N", 0.1667, 0.6667, 0.4719], ["N", 0.3333, 1.0, 0.4719], ["N", 0.1667, 0.1667, 0.4719], ["N", 0.3333, 0.5, 0.4719], ["N", 0.5, 0.8333, 0.4719], ["N", 0.5, 0.3333, 0.4719], ["N", 0.6667, 0.6667, 0.4719], ["N", 0.8333, 1.0, 0.4719], ["N", 0.6667, 0.1667, 0.4719], ["N", 0.8333, 0.5, 0.4719], ["N", 0.0, 0.8333, 0.4719], ["N", 1.0, 0.3333, 0.4719], ["Ga", 0.1667, 0.6667, 0.4303], ["Ga", 0.3333, 1.0, 0.4303], ["Ga", 0.1667, 0.1667, 0.4303], ["Ga", 0.3333, 0.5, 0.4303], ["Ga", 0.5, 0.8333, 0.4303], ["Ga", 0.5, 0.3333, 0.4303], ["Ga", 0.6667, 0.6667, 0.4303], ["Ga", 0.8333, 1.0, 0.4303], ["Ga", 0.6667, 0.1667, 0.4303], ["Ga", 0.8333, 0.5, 0.4303], ["Ga", 0.0, 0.8333, 0.4303], ["Ga", 1.0, 0.3333, 0.4303], ["N", 0.0, 0.5, 0.4167], ["N", 0.1667, 0.8333, 0.4167], ["N", 0.0, 0.0, 0.4167], ["N", 0.1667, 0.3333, 0.4167], ["N", 0.3333, 0.6667, 0.4167], ["N", 0.3333, 0.1667, 0.4167], ["N", 0.5, 0.5, 0.4167], ["N", 0.6667, 0.8333, 0.4167], ["N", 0.5, 0.0, 0.4167], ["N", 0.6667, 0.3333, 0.4167], ["N", 0.8333, 0.6667, 0.4167], ["N", 0.8333, 0.1667, 0.4167], ["Ga", 0.0, 0.5, 0.3752], ["Ga", 0.1667, 0.8333, 0.3752], ["Ga", 0.0, 0.0, 0.3752], ["Ga", 0.1667, 0.3333, 0.3752], ["Ga", 0.3333, 0.6667, 0.3752], ["Ga", 0.3333, 0.1667, 0.3752], ["Ga", 0.5, 0.5, 0.3752], ["Ga", 0.6667, 0.8333, 0.3752], ["Ga", 0.5, 0.0, 0.3752], ["Ga", 0.6667, 0.3333, 0.3752], ["Ga", 0.8333, 0.6667, 0.3752], ["Ga", 0.8333, 0.1667, 0.3752], ["N", 0.1667, 0.6667, 0.3616], ["N", 0.3333, 1.0, 0.3616], ["N", 0.1667, 0.1667, 0.3616], ["N", 0.3333, 0.5, 0.3616], ["N", 0.5, 0.8333, 0.3616], ["N", 0.5, 0.3333, 0.3616], ["N", 0.6667, 0.6667, 0.3616], ["N", 0.8333, 1.0, 0.3616], ["N", 0.6667, 0.1667, 0.3616], ["N", 0.8333, 0.5, 0.3616], ["N", 0.0, 0.8333, 0.3616], ["N", 1.0, 0.3333, 0.3616], ["H", 0.3333, 1.0, 0.3399], ["H", 0.1667, 0.1667, 0.3399], ["H", 0.3333, 0.5, 0.3399], ["H", 0.5, 0.8333, 0.3399], ["H", 0.6667, 0.6667, 0.3399], ["H", 0.6667, 0.1667, 0.3399], ["H", 0.8333, 0.5, 0.3399], ["H", 0.0, 0.8333, 0.3399], ["H", 1.0, 0.3333, 0.3399], ["Ga", 0.004, 0.4966, 0.9993], ["Ga", 0.174, 0.8398, 0.999], ["Ga", 0.0042, 0.0033, 0.0011], ["Ga", 0.1647, 0.3359, 0.003], ["Ga", 0.3458, 0.6665, 0.0004], ["Ga", 0.3459, 0.1697, 0.997], ["Ga", 0.4896, 0.495, 0.9997], ["Ga", 0.671, 0.8366, 0.9997], ["Ga", 0.5014, 0.9976, 0.0019], ["Ga", 0.6719, 0.3418, 0.0012], ["Ga", 0.8394, 0.6698, 0.0008], ["Ga", 0.8291, 0.1649, 0.0011], ["N", 0.1738, 0.6686, 0.0105], ["N", 0.3362, 0.0025, 0.0139], ["N", 0.1755, 0.1699, 0.0119], ["N", 0.3325, 0.4981, 0.0165], ["N", 0.5065, 0.8345, 0.0152], ["N", 0.5019, 0.3352, 0.0138], ["N", 0.6663, 0.6637, 0.0112], ["N", 0.837, 0.001, 0.0141], ["N", 0.6638, 0.1705, 0.0142], ["N", 0.8424, 0.5057, 0.0144], ["N", 0.0055, 0.8358, 0.0138], ["N", 0.9941, 0.3297, 0.0148], ["Ga", 0.1678, 0.6671, 0.054], ["Ga", 0.3336, 0.0009, 0.055], ["Ga", 0.1691, 0.1673, 0.0544], ["Ga", 0.334, 0.5001, 0.0564], ["Ga", 0.5009, 0.8333, 0.0557], ["Ga", 0.4995, 0.333, 0.0549], ["Ga", 0.6661, 0.6658, 0.0542], ["Ga", 0.8336, 1.0, 0.0553], ["Ga", 0.6661, 0.1674, 0.0554], ["Ga", 0.8347, 0.5007, 0.0553], ["Ga", 0.0011, 0.8336, 0.0551], ["Ga", 0.9987, 0.333, 0.0557], ["N", 0.0, 0.5, 0.0687], ["N", 0.1667, 0.8333, 0.0687], ["N", 0.0, 0.0, 0.0687], ["N", 0.1667, 0.3333, 0.0687], ["N", 0.3333, 0.6667, 0.0687], ["N", 0.3333, 0.1667, 0.0687], ["N", 0.5, 0.5, 0.0687], ["N", 0.6667, 0.8333, 0.0687], ["N", 0.5, 0.0, 0.0687], ["N", 0.6667, 0.3333, 0.0687], ["N", 0.8333, 0.6667, 0.0687], ["N", 0.8333, 0.1667, 0.0687], ["Ga", 0.0, 0.5, 0.1103], ["Ga", 0.1667, 0.8333, 0.1103], ["Ga", 0.0, 0.0, 0.1103], ["Ga", 0.1667, 0.3333, 0.1103], ["Ga", 0.3333, 0.6667, 0.1103], ["Ga", 0.3333, 0.1667, 0.1103], ["Ga", 0.5, 0.5, 0.1103], ["Ga", 0.6667, 0.8333, 0.1103], ["Ga", 0.5, 0.0, 0.1103], ["Ga", 0.6667, 0.3333, 0.1103], ["Ga", 0.8333, 0.6667, 0.1103], ["Ga", 0.8333, 0.1667, 0.1103], ["N", 0.1667, 0.6667, 0.1239], ["N", 0.3333, 1.0, 0.1239], ["N", 0.1667, 0.1667, 0.1239], ["N", 0.3333, 0.5, 0.1239], ["N", 0.5, 0.8333, 0.1239], ["N", 0.5, 0.3333, 0.1239], ["N", 0.6667, 0.6667, 0.1239], ["N", 0.8333, 1.0, 0.1239], ["N", 0.6667, 0.1667, 0.1239], ["N", 0.8333, 0.5, 0.1239], ["N", 0.0, 0.8333, 0.1239], ["N", 1.0, 0.3333, 0.1239], ["Ga", 0.1667, 0.6667, 0.1654], ["Ga", 0.3333, 1.0, 0.1654], ["Ga", 0.1667, 0.1667, 0.1654], ["Ga", 0.3333, 0.5, 0.1654], ["Ga", 0.5, 0.8333, 0.1654], ["Ga", 0.5, 0.3333, 0.1654], ["Ga", 0.6667, 0.6667, 0.1654], ["Ga", 0.8333, 1.0, 0.1654], ["Ga", 0.6667, 0.1667, 0.1654], ["Ga", 0.8333, 0.5, 0.1654], ["Ga", 0.0, 0.8333, 0.1654], ["Ga", 1.0, 0.3333, 0.1654], ["N", 0.0, 0.5, 0.179], ["N", 0.1667, 0.8333, 0.179], ["N", 0.0, 0.0, 0.179], ["N", 0.1667, 0.3333, 0.179], ["N", 0.3333, 0.6667, 0.179], ["N", 0.3333, 0.1667, 0.179], ["N", 0.5, 0.5, 0.179], ["N", 0.6667, 0.8333, 0.179], ["N", 0.5, 0.0, 0.179], ["N", 0.6667, 0.3333, 0.179], ["N", 0.8333, 0.6667, 0.179], ["N", 0.8333, 0.1667, 0.179], ["Ga", 0.0, 0.5, 0.2206], ["Ga", 0.1667, 0.8333, 0.2206], ["Ga", 0.0, 0.0, 0.2206], ["Ga", 0.1667, 0.3333, 0.2206], ["Ga", 0.3333, 0.6667, 0.2206], ["Ga", 0.3333, 0.1667, 0.2206], ["Ga", 0.5, 0.5, 0.2206], ["Ga", 0.6667, 0.8333, 0.2206], ["Ga", 0.5, 0.0, 0.2206], ["Ga", 0.6667, 0.3333, 0.2206], ["Ga", 0.8333, 0.6667, 0.2206], ["Ga", 0.8333, 0.1667, 0.2206], ["N", 0.1667, 0.6667, 0.2342], ["N", 0.3333, 1.0, 0.2342], ["N", 0.1667, 0.1667, 0.2342], ["N", 0.3333, 0.5, 0.2342], ["N", 0.5, 0.8333, 0.2342], ["N", 0.5, 0.3333, 0.2342], ["N", 0.6667, 0.6667, 0.2342], ["N", 0.8333, 1.0, 0.2342], ["N", 0.6667, 0.1667, 0.2342], ["N", 0.8333, 0.5, 0.2342], ["N", 0.0, 0.8333, 0.2342], ["N", 1.0, 0.3333, 0.2342], ["H", 0.3333, 1.0, 0.2558], ["H", 0.1667, 0.1667, 0.2558], ["H", 0.3333, 0.5, 0.2558], ["H", 0.5, 0.8333, 0.2558], ["H", 0.6667, 0.6667, 0.2558], ["H", 0.6667, 0.1667, 0.2558], ["H", 0.8333, 0.5, 0.2558], ["H", 0.0, 0.8333, 0.2558], ["H", 1.0, 0.3333, 0.2558], ["O", 0.3368, 0.6897, 0.6892], ["Ta", 0.1798, 0.2425, 0.6609], ["Ta", 0.9672, 0.7592, 0.8205], ["O", 0.307, 0.1308, 0.8578], ["Ta", 0.9801, 0.2632, 0.7477], ["O", 0.1766, 0.1025, 0.688], ["O", 0.8563, 0.73, 0.7875], ["O", 0.6891, 0.4143, 0.9646], ["O", 0.1913, 0.2709, 0.9219], ["O", 0.2041, 0.8519, 0.6971], ["O", 0.3609, 0.6508, 0.6329], ["Ta", 0.9782, 0.3826, 0.6729], ["O", 0.4135, 0.3969, 0.9627], ["O", 0.4426, 0.0641, 0.8068], ["Ta", 0.192, 0.9913, 0.7168], ["Ge", 0.8754, 0.9907, 0.8903], ["Ta", 0.191, 0.7646, 0.8837], ["O", 0.8519, 0.0722, 0.7387], ["O", 0.7828, 0.9665, 0.6856], ["O", 0.8877, 0.8626, 0.9103], ["O", 0.8155, 0.0801, 0.9107], ["O", 0.4834, 0.2091, 0.6781], ["O", 0.188, 0.6491, 0.7385], ["O", 0.0106, 0.998, 0.962], ["O", 0.7518, 0.9222, 0.8631], ["Ge", 0.3318, 0.5434, 0.8813], ["O", 0.16, 0.196, 0.8281], ["O", 0.1548, 0.4011, 0.9677], ["O", 0.2756, 0.756, 0.795], ["O", 0.4434, 0.9085, 0.7522], ["O", 0.4685, 0.9372, 0.9641], ["O", 0.1724, 0.3186, 0.7414], ["O", 0.2596, 0.4331, 0.7953], ["Ta", 0.6445, 0.7633, 0.8407], ["O", 0.1709, 0.8847, 0.754], ["O", 0.5588, 0.6709, 0.6782], ["O", 0.57, 0.8707, 0.8215], ["O", 0.9822, 0.1893, 0.7871], ["O", 0.9928, 0.4449, 0.6349], ["O", 0.2835, 0.1995, 0.7783], ["Ta", 0.663, 0.6229, 0.7716], ["O", 0.3604, 0.5549, 0.9185], ["O", 0.7718, 0.1352, 0.9645], ["Ge", 0.2771, 0.4134, 0.944], ["Ge", 0.1875, 0.6841, 0.7018], ["O", 0.4763, 0.4898, 0.7578], ["O", 0.4777, 0.2988, 0.815], ["O", 0.9837, 0.1973, 0.6683], ["Ta", 0.8334, 0.9086, 0.719], ["O", 0.7044, 0.7593, 0.7433], ["O", 0.1952, 0.8912, 0.9599], ["O", 0.4946, 0.6484, 0.8641], ["Ta", 0.5558, 0.3918, 0.9337], ["O", 0.134, 0.9334, 0.8133], ["O", 0.599, 0.6612, 0.8049], ["O", 0.6527, 0.4829, 0.6757], ["Ge", 0.5442, 0.7053, 0.9394], ["O", 0.7698, 0.1013, 0.6321], ["O", 0.5713, 0.0505, 0.7007], ["O", 0.889, 0.7011, 0.9605], ["O", 0.6783, 0.8543, 0.9603], ["Ta", 0.3745, 0.5707, 0.6661], ["O", 0.3395, 0.8606, 0.854], ["Ge", 0.3064, 0.3619, 0.7665], ["Ta", 0.5948, 0.1432, 0.6641], ["O", 0.842, 0.7702, 0.6924], ["O", 0.5545, 0.8301, 0.9155], ["O", 0.8436, 0.665, 0.6344], ["O", 0.6104, 0.2956, 0.6333], ["O", 0.809, 0.7414, 0.8414], ["O", 0.2738, 0.3771, 0.8695], ["O", 0.329, 0.212, 0.6361], ["Ta", 0.6067, 0.2841, 0.7917], ["O", 0.9733, 0.5948, 0.8143], ["O", 0.4231, 0.6332, 0.9678], ["O", 0.5269, 0.51, 0.6336], ["O", 0.7317, 0.4458, 0.9129], ["O", 0.3711, 0.3824, 0.6752], ["O", 0.6167, 0.1883, 0.759], ["Ta", 0.0379, 0.8932, 0.9357], ["O", 0.9541, 0.337, 0.715], ["O", 0.5568, 0.0981, 0.9229], ["O", 0.2144, 0.6072, 0.8788], ["O", 0.0395, 0.1022, 0.8769], ["Ge", 0.3841, 0.0051, 0.9416], ["O", 0.0156, 0.0473, 0.6355], ["Ta", 0.2321, 0.1987, 0.8875], ["O", 0.3769, 0.1119, 0.729], ["Ge", 0.1053, 0.2997, 0.811], ["O", 0.7552, 0.313, 0.815], ["O", 0.0133, 0.9611, 0.7305], ["O", 0.4118, 0.1652, 0.9587], ["Ge", 0.5085, 0.0672, 0.7331], ["O", 0.308, 0.8866, 0.9116], ["Ge", 0.851, 0.0219, 0.6509], ["Ta", 0.881, 0.5531, 0.9382], ["O", 0.6876, 0.4606, 0.775], ["O", 0.4292, 0.2942, 0.9057], ["O", 0.1965, 0.35, 0.629], ["Ge", 0.9348, 0.4244, 0.806], ["O", 0.9544, 0.4, 0.7705], ["O", 0.0624, 0.7699, 0.8595], ["O", 0.1754, 0.0259, 0.9127], ["O", 0.1796, 0.4189, 0.6786], ["Ge", 0.5006, 0.3511, 0.6552], ["Ta", 0.2805, 0.1311, 0.8172], ["Ta", 0.4128, 0.8908, 0.8184], ["O", 0.0346, 0.5696, 0.6856], ["Ge", 0.2627, 0.7995, 0.7589], ["O", 0.9654, 0.4814, 0.9601], ["Ta", 0.6613, 0.0157, 0.9356], ["Ta", 0.7226, 0.6642, 0.663], ["O", 0.7381, 0.8411, 0.6355], ["O", 0.0336, 0.3862, 0.83], ["O", 0.6054, 0.5858, 0.9314], ["O", 0.0305, 0.6932, 0.9151], ["O", 0.7821, 0.2793, 0.6722], ["O", 0.4896, 0.003, 0.637]]}, "structure_after_r2scan": {"lattice_angstrom": [[9.567, 5.524, 0.0], [-9.567, 5.524, 0.0], [0.0, 0.0, 47.095]], "sites_fractional": [["Ga", 0.9946, 0.4887, 0.5977], ["Ga", 0.1677, 0.8332, 0.5902], ["Ga", 0.0023, 0.0053, 0.5961], ["Ga", 0.1678, 0.3336, 0.5912], ["Ga", 0.3378, 0.6644, 0.5953], ["Ga", 0.3332, 0.174, 0.5975], ["Ga", 0.501, 0.5012, 0.5946], ["Ga", 0.6747, 0.8342, 0.5974], ["Ga", 0.5034, 0.0007, 0.5986], ["Ga", 0.661, 0.3301, 0.5964], ["Ga", 0.8322, 0.6637, 0.5964], ["Ga", 0.8288, 0.1623, 0.5948], ["N", 0.165, 0.6624, 0.5839], ["N", 0.3351, 0.0031, 0.5839], ["N", 0.1676, 0.1641, 0.5808], ["N", 0.3366, 0.5019, 0.5801], ["N", 0.5051, 0.8356, 0.5838], ["N", 0.4985, 0.3336, 0.5814], ["N", 0.669, 0.6678, 0.5818], ["N", 0.8355, 0.9987, 0.5813], ["N", 0.6636, 0.1661, 0.5821], ["N", 0.8326, 0.4965, 0.5832], ["N", 0.0005, 0.8346, 0.5831], ["N", 0.9962, 0.3283, 0.581], ["Ga", 0.1661, 0.664, 0.5408], ["Ga", 0.336, 0.003, 0.5411], ["Ga", 0.167, 0.1656, 0.5402], ["Ga", 0.3348, 0.5006, 0.5397], ["Ga", 0.5021, 0.8347, 0.5418], ["Ga", 0.4999, 0.3335, 0.5407], ["Ga", 0.6667, 0.6673, 0.5409], ["Ga", 0.8333, 0.9996, 0.5406], ["Ga", 0.6661, 0.1669, 0.5411], ["Ga", 0.8327, 0.4989, 0.5415], ["Ga", 0.9982, 0.8337, 0.5406], ["Ga", 0.9985, 0.3322, 0.5402], ["N", 0.0, 0.5, 0.527], ["N", 0.1667, 0.8333, 0.527], ["N", 0.0, 0.0, 0.527], ["N", 0.1667, 0.3333, 0.527], ["N", 0.3333, 0.6667, 0.527], ["N", 0.3333, 0.1667, 0.527], ["N", 0.5, 0.5, 0.527], ["N", 0.6667, 0.8333, 0.527], ["N", 0.5, 0.0, 0.527], ["N", 0.6667, 0.3333, 0.527], ["N", 0.8333, 0.6667, 0.527], ["N", 0.8333, 0.1667, 0.527], ["Ga", 0.0, 0.5, 0.4855], ["Ga", 0.1667, 0.8333, 0.4855], ["Ga", 0.0, 0.0, 0.4855], ["Ga", 0.1667, 0.3333, 0.4855], ["Ga", 0.3333, 0.6667, 0.4855], ["Ga", 0.3333, 0.1667, 0.4855], ["Ga", 0.5, 0.5, 0.4855], ["Ga", 0.6667, 0.8333, 0.4855], ["Ga", 0.5, 0.0, 0.4855], ["Ga", 0.6667, 0.3333, 0.4855], ["Ga", 0.8333, 0.6667, 0.4855], ["Ga", 0.8333, 0.1667, 0.4855], ["N", 0.1667, 0.6667, 0.4719], ["N", 0.3333, 1.0, 0.4719], ["N", 0.1667, 0.1667, 0.4719], ["N", 0.3333, 0.5, 0.4719], ["N", 0.5, 0.8333, 0.4719], ["N", 0.5, 0.3333, 0.4719], ["N", 0.6667, 0.6667, 0.4719], ["N", 0.8333, 1.0, 0.4719], ["N", 0.6667, 0.1667, 0.4719], ["N", 0.8333, 0.5, 0.4719], ["N", 0.0, 0.8333, 0.4719], ["N", 1.0, 0.3333, 0.4719], ["Ga", 0.1667, 0.6667, 0.4303], ["Ga", 0.3333, 1.0, 0.4303], ["Ga", 0.1667, 0.1667, 0.4303], ["Ga", 0.3333, 0.5, 0.4303], ["Ga", 0.5, 0.8333, 0.4303], ["Ga", 0.5, 0.3333, 0.4303], ["Ga", 0.6667, 0.6667, 0.4303], ["Ga", 0.8333, 1.0, 0.4303], ["Ga", 0.6667, 0.1667, 0.4303], ["Ga", 0.8333, 0.5, 0.4303], ["Ga", 0.0, 0.8333, 0.4303], ["Ga", 1.0, 0.3333, 0.4303], ["N", 0.0, 0.5, 0.4167], ["N", 0.1667, 0.8333, 0.4167], ["N", 0.0, 0.0, 0.4167], ["N", 0.1667, 0.3333, 0.4167], ["N", 0.3333, 0.6667, 0.4167], ["N", 0.3333, 0.1667, 0.4167], ["N", 0.5, 0.5, 0.4167], ["N", 0.6667, 0.8333, 0.4167], ["N", 0.5, 0.0, 0.4167], ["N", 0.6667, 0.3333, 0.4167], ["N", 0.8333, 0.6667, 0.4167], ["N", 0.8333, 0.1667, 0.4167], ["Ga", 0.0, 0.5, 0.3752], ["Ga", 0.1667, 0.8333, 0.3752], ["Ga", 0.0, 0.0, 0.3752], ["Ga", 0.1667, 0.3333, 0.3752], ["Ga", 0.3333, 0.6667, 0.3752], ["Ga", 0.3333, 0.1667, 0.3752], ["Ga", 0.5, 0.5, 0.3752], ["Ga", 0.6667, 0.8333, 0.3752], ["Ga", 0.5, 0.0, 0.3752], ["Ga", 0.6667, 0.3333, 0.3752], ["Ga", 0.8333, 0.6667, 0.3752], ["Ga", 0.8333, 0.1667, 0.3752], ["N", 0.1667, 0.6667, 0.3616], ["N", 0.3333, 1.0, 0.3616], ["N", 0.1667, 0.1667, 0.3616], ["N", 0.3333, 0.5, 0.3616], ["N", 0.5, 0.8333, 0.3616], ["N", 0.5, 0.3333, 0.3616], ["N", 0.6667, 0.6667, 0.3616], ["N", 0.8333, 1.0, 0.3616], ["N", 0.6667, 0.1667, 0.3616], ["N", 0.8333, 0.5, 0.3616], ["N", 0.0, 0.8333, 0.3616], ["N", 1.0, 0.3333, 0.3616], ["H", 0.3333, 1.0, 0.3399], ["H", 0.1667, 0.1667, 0.3399], ["H", 0.3333, 0.5, 0.3399], ["H", 0.5, 0.8333, 0.3399], ["H", 0.6667, 0.6667, 0.3399], ["H", 0.6667, 0.1667, 0.3399], ["H", 0.8333, 0.5, 0.3399], ["H", 0.0, 0.8333, 0.3399], ["H", 1.0, 0.3333, 0.3399], ["Ga", 0.0004, 0.4961, 0.999], ["Ga", 0.1701, 0.8397, 0.9987], ["Ga", 0.0005, 0.0022, 0.0009], ["Ga", 0.1609, 0.3358, 0.003], ["Ga", 0.3435, 0.6659, 0.0004], ["Ga", 0.3425, 0.1707, 0.9967], ["Ga", 0.4847, 0.4973, 0.9988], ["Ga", 0.6681, 0.8356, 0.9998], ["Ga", 0.4972, 0.9964, 0.0018], ["Ga", 0.6679, 0.3422, 0.0016], ["Ga", 0.8356, 0.6694, 0.001], ["Ga", 0.8243, 0.1634, 0.0007], ["N", 0.1711, 0.6683, 0.0102], ["N", 0.333, 0.0029, 0.0137], ["N", 0.1718, 0.1694, 0.0116], ["N", 0.328, 0.497, 0.0167], ["N", 0.504, 0.8346, 0.0151], ["N", 0.4981, 0.3368, 0.0135], ["N", 0.6635, 0.6634, 0.0116], ["N", 0.8342, 0.0011, 0.014], ["N", 0.66, 0.17, 0.014], ["N", 0.8397, 0.5055, 0.0143], ["N", 0.0026, 0.8354, 0.0138], ["N", 0.9896, 0.3287, 0.0145], ["Ga", 0.1675, 0.667, 0.0539], ["Ga", 0.3332, 0.0011, 0.0549], ["Ga", 0.1687, 0.1671, 0.0543], ["Ga", 0.3337, 0.5, 0.0565], ["Ga", 0.5007, 0.8334, 0.0557], ["Ga", 0.4988, 0.3334, 0.0547], ["Ga", 0.6654, 0.6656, 0.0543], ["Ga", 0.8332, 0.0, 0.0552], ["Ga", 0.6656, 0.1672, 0.0553], ["Ga", 0.8344, 0.5008, 0.0554], ["Ga", 0.0007, 0.8335, 0.0552], ["Ga", 0.998, 0.3328, 0.0556], ["N", 0.0, 0.5, 0.0687], ["N", 0.1667, 0.8333, 0.0687], ["N", 0.0, 0.0, 0.0687], ["N", 0.1667, 0.3333, 0.0687], ["N", 0.3333, 0.6667, 0.0687], ["N", 0.3333, 0.1667, 0.0687], ["N", 0.5, 0.5, 0.0687], ["N", 0.6667, 0.8333, 0.0687], ["N", 0.5, 0.0, 0.0687], ["N", 0.6667, 0.3333, 0.0687], ["N", 0.8333, 0.6667, 0.0687], ["N", 0.8333, 0.1667, 0.0687], ["Ga", 0.0, 0.5, 0.1103], ["Ga", 0.1667, 0.8333, 0.1103], ["Ga", 0.0, 0.0, 0.1103], ["Ga", 0.1667, 0.3333, 0.1103], ["Ga", 0.3333, 0.6667, 0.1103], ["Ga", 0.3333, 0.1667, 0.1103], ["Ga", 0.5, 0.5, 0.1103], ["Ga", 0.6667, 0.8333, 0.1103], ["Ga", 0.5, 0.0, 0.1103], ["Ga", 0.6667, 0.3333, 0.1103], ["Ga", 0.8333, 0.6667, 0.1103], ["Ga", 0.8333, 0.1667, 0.1103], ["N", 0.1667, 0.6667, 0.1239], ["N", 0.3333, 1.0, 0.1239], ["N", 0.1667, 0.1667, 0.1239], ["N", 0.3333, 0.5, 0.1239], ["N", 0.5, 0.8333, 0.1239], ["N", 0.5, 0.3333, 0.1239], ["N", 0.6667, 0.6667, 0.1239], ["N", 0.8333, 1.0, 0.1239], ["N", 0.6667, 0.1667, 0.1239], ["N", 0.8333, 0.5, 0.1239], ["N", 0.0, 0.8333, 0.1239], ["N", 1.0, 0.3333, 0.1239], ["Ga", 0.1667, 0.6667, 0.1654], ["Ga", 0.3333, 1.0, 0.1654], ["Ga", 0.1667, 0.1667, 0.1654], ["Ga", 0.3333, 0.5, 0.1654], ["Ga", 0.5, 0.8333, 0.1654], ["Ga", 0.5, 0.3333, 0.1654], ["Ga", 0.6667, 0.6667, 0.1654], ["Ga", 0.8333, 1.0, 0.1654], ["Ga", 0.6667, 0.1667, 0.1654], ["Ga", 0.8333, 0.5, 0.1654], ["Ga", 0.0, 0.8333, 0.1654], ["Ga", 1.0, 0.3333, 0.1654], ["N", 0.0, 0.5, 0.179], ["N", 0.1667, 0.8333, 0.179], ["N", 0.0, 0.0, 0.179], ["N", 0.1667, 0.3333, 0.179], ["N", 0.3333, 0.6667, 0.179], ["N", 0.3333, 0.1667, 0.179], ["N", 0.5, 0.5, 0.179], ["N", 0.6667, 0.8333, 0.179], ["N", 0.5, 0.0, 0.179], ["N", 0.6667, 0.3333, 0.179], ["N", 0.8333, 0.6667, 0.179], ["N", 0.8333, 0.1667, 0.179], ["Ga", 0.0, 0.5, 0.2206], ["Ga", 0.1667, 0.8333, 0.2206], ["Ga", 0.0, 0.0, 0.2206], ["Ga", 0.1667, 0.3333, 0.2206], ["Ga", 0.3333, 0.6667, 0.2206], ["Ga", 0.3333, 0.1667, 0.2206], ["Ga", 0.5, 0.5, 0.2206], ["Ga", 0.6667, 0.8333, 0.2206], ["Ga", 0.5, 0.0, 0.2206], ["Ga", 0.6667, 0.3333, 0.2206], ["Ga", 0.8333, 0.6667, 0.2206], ["Ga", 0.8333, 0.1667, 0.2206], ["N", 0.1667, 0.6667, 0.2342], ["N", 0.3333, 1.0, 0.2342], ["N", 0.1667, 0.1667, 0.2342], ["N", 0.3333, 0.5, 0.2342], ["N", 0.5, 0.8333, 0.2342], ["N", 0.5, 0.3333, 0.2342], ["N", 0.6667, 0.6667, 0.2342], ["N", 0.8333, 1.0, 0.2342], ["N", 0.6667, 0.1667, 0.2342], ["N", 0.8333, 0.5, 0.2342], ["N", 0.0, 0.8333, 0.2342], ["N", 1.0, 0.3333, 0.2342], ["H", 0.3333, 1.0, 0.2558], ["H", 0.1667, 0.1667, 0.2558], ["H", 0.3333, 0.5, 0.2558], ["H", 0.5, 0.8333, 0.2558], ["H", 0.6667, 0.6667, 0.2558], ["H", 0.6667, 0.1667, 0.2558], ["H", 0.8333, 0.5, 0.2558], ["H", 0.0, 0.8333, 0.2558], ["H", 1.0, 0.3333, 0.2558], ["O", 0.3266, 0.6851, 0.6897], ["Ta", 0.1734, 0.2394, 0.6606], ["Ta", 0.9416, 0.7502, 0.8211], ["O", 0.283, 0.1159, 0.8587], ["Ta", 0.9582, 0.2547, 0.7484], ["O", 0.1622, 0.0898, 0.686], ["O", 0.8335, 0.7225, 0.7878], ["O", 0.6792, 0.412, 0.9648], ["O", 0.1669, 0.2539, 0.9224], ["O", 0.1879, 0.8421, 0.6967], ["O", 0.3507, 0.646, 0.6332], ["Ta", 0.9679, 0.374, 0.6726], ["O", 0.3993, 0.3841, 0.9621], ["O", 0.4132, 0.0536, 0.8068], ["Ta", 0.1659, 0.9784, 0.7159], ["Ge", 0.8529, 0.9812, 0.89], ["Ta", 0.1673, 0.7553, 0.8841], ["O", 0.8242, 0.0662, 0.7389], ["O", 0.767, 0.9654, 0.6849], ["O", 0.868, 0.8565, 0.9106], ["O", 0.7985, 0.0764, 0.9101], ["O", 0.4753, 0.2094, 0.6788], ["O", 0.1703, 0.6385, 0.7381], ["O", 0.9991, 0.9897, 0.9619], ["O", 0.7279, 0.9162, 0.8631], ["Ge", 0.3099, 0.5355, 0.8826], ["O", 0.1408, 0.1905, 0.8289], ["O", 0.1517, 0.4025, 0.9678], ["O", 0.2447, 0.7439, 0.795], ["O", 0.415, 0.9019, 0.7537], ["O", 0.4552, 0.9283, 0.9643], ["O", 0.151, 0.3057, 0.7422], ["O", 0.2373, 0.4259, 0.7958], ["Ta", 0.6181, 0.7575, 0.8407], ["O", 0.1366, 0.8668, 0.7527], ["O", 0.5514, 0.6701, 0.6782], ["O", 0.5441, 0.8647, 0.8216], ["O", 0.9638, 0.1792, 0.7875], ["O", 0.9785, 0.432, 0.6345], ["O", 0.2746, 0.1987, 0.7796], ["Ta", 0.641, 0.6184, 0.7715], ["O", 0.3457, 0.5443, 0.9194], ["O", 0.7598, 0.1287, 0.9643], ["Ge", 0.2625, 0.3977, 0.9434], ["Ge", 0.1745, 0.6762, 0.7014], ["O", 0.4533, 0.487, 0.7577], ["O", 0.4559, 0.2888, 0.8187], ["O", 0.9767, 0.1915, 0.6689], ["Ta", 0.8133, 0.9064, 0.7187], ["O", 0.6857, 0.7542, 0.743], ["O", 0.1854, 0.8884, 0.9595], ["O", 0.4677, 0.6396, 0.8638], ["Ta", 0.5379, 0.3737, 0.9332], ["O", 0.1095, 0.9244, 0.8139], ["O", 0.5777, 0.6606, 0.8044], ["O", 0.6463, 0.4837, 0.6758], ["Ge", 0.5445, 0.6984, 0.9401], ["O", 0.7685, 0.1014, 0.6313], ["O", 0.5491, 0.0426, 0.7023], ["O", 0.8754, 0.6947, 0.9608], ["O", 0.6761, 0.8526, 0.9603], ["Ta", 0.3667, 0.568, 0.6664], ["O", 0.3095, 0.8457, 0.8535], ["Ge", 0.286, 0.3559, 0.7671], ["Ta", 0.5832, 0.1381, 0.6655], ["O", 0.8352, 0.7741, 0.6925], ["O", 0.5457, 0.8194, 0.9162], ["O", 0.8366, 0.6633, 0.6346], ["O", 0.6049, 0.2932, 0.6339], ["O", 0.7837, 0.7358, 0.8413], ["O", 0.2492, 0.3692, 0.8703], ["O", 0.3248, 0.2127, 0.6356], ["Ta", 0.5791, 0.2755, 0.7934], ["O", 0.9439, 0.5832, 0.8147], ["O", 0.4321, 0.629, 0.9697], ["O", 0.5218, 0.5088, 0.6335], ["O", 0.7141, 0.4262, 0.9132], ["O", 0.3635, 0.3804, 0.675], ["O", 0.587, 0.1832, 0.7597], ["Ta", 0.0202, 0.8827, 0.9351], ["O", 0.9479, 0.3343, 0.7152], ["O", 0.5406, 0.0865, 0.9226], ["O", 0.1899, 0.5965, 0.8808], ["O", 0.0157, 0.092, 0.8761], ["Ge", 0.3689, 0.9944, 0.9416], ["O", 0.0089, 0.045, 0.635], ["Ta", 0.2076, 0.1883, 0.8868], ["O", 0.3477, 0.1005, 0.729], ["Ge", 0.0836, 0.2919, 0.8116], ["O", 0.7298, 0.301, 0.8156], ["O", 0.9956, 0.9686, 0.7301], ["O", 0.4047, 0.1605, 0.9579], ["Ge", 0.4815, 0.0597, 0.7342], ["O", 0.2898, 0.8783, 0.9113], ["Ge", 0.8443, 0.0195, 0.6506], ["Ta", 0.8603, 0.5409, 0.939], ["O", 0.6587, 0.4525, 0.7772], ["O", 0.4076, 0.2886, 0.9053], ["O", 0.185, 0.3442, 0.6288], ["Ge", 0.9081, 0.414, 0.8067], ["O", 0.929, 0.3893, 0.7711], ["O", 0.0363, 0.7583, 0.8601], ["O", 0.1542, 0.0159, 0.9116], ["O", 0.1707, 0.415, 0.6786], ["Ge", 0.4955, 0.3502, 0.6552], ["Ta", 0.259, 0.1227, 0.8181], ["Ta", 0.3841, 0.8798, 0.8179], ["O", 0.0245, 0.5624, 0.6842], ["Ge", 0.2332, 0.7871, 0.7588], ["O", 0.9556, 0.4781, 0.9599], ["Ta", 0.6479, 0.0073, 0.9359], ["Ta", 0.7163, 0.6646, 0.6629], ["O", 0.7311, 0.838, 0.6354], ["O", 0.0095, 0.3771, 0.8302], ["O", 0.5961, 0.5733, 0.931], ["O", 0.0091, 0.6891, 0.9159], ["O", 0.7707, 0.2697, 0.6737], ["O", 0.4859, 0.0023, 0.6373]]}, "definitions": "The barrier for holes is the channel's valence edge less the insulator's, and that for electrons is the insulator's conduction edge less the channel's. By our own rule, the glass's valence edge passes over one filled level for every 20 anions, which in oxides usually puts it 0.2 to 0.7 eV under the highest, and with nitrogen can put it further. Its conduction edge passes over up to as many empty levels that are spread over fewer than ten atoms.", "run_times": ["r²SCAN and HSE06 on the channel's crystal (4 atoms): 11 s on 16 vCPUs (Intel Xeon).", "melt, quench and vibrations of the glass with PET-MAD, 6 runs (99 atoms): 1,919 to 2,270 s each on 4 vCPUs (AMD EPYC).", "r²SCAN relaxation of the glass in the DFT code, 6 runs (99 atoms): 188 to 647 s each on 16 vCPUs (AMD EPYC, Intel Xeon).", "levels of the glass in the DFT code, once with HSE06 and twice with dielectric-dependent PBE0, 6 runs (99 atoms): 262 to 554 s each on 16 vCPUs (AMD EPYC, Intel Xeon).", "melt and quench of the insulator on the channel with PET-MAD, 10 runs (286 atoms): 728 to 1,750 s each on 16 vCPUs (AMD EPYC, Intel Xeon).", "r²SCAN relaxation of the stack in the DFT code, 10 runs (376 atoms): 427 to 840 s each on 16 vCPUs (AMD EPYC, Intel Xeon)."]}